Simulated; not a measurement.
{"material": "WB₂ on AlN(10-10)", "family": "contacts to nitride semiconductors", "design": {"semiconductor": "AlN", "face": "(10-10)", "contact": "WB2"}, "name": "WB₂ on AlN(10-10)", "semiconductor": "AlN", "semiconductor_face": "(10-10)", "contact": "WB2", "contact_structure": "relaxed from COD 1510852", "contact_space_group": "P6_3/mmc", "spin": "none, so any magnetic order is left out", "terminating_element": null, "segregated_element": null, "method": "Periodic cells of alternating semiconductor and contact, each with two interfaces and its own orientation of the contact, which takes the strain. The learned potential PET-MAD chose each cell's endings and arrangement. Our DFT code then relaxed all but the semiconductor's middle in r²SCAN (PAW, 480 eV). A barrier joins r²SCAN's Fermi level to the bulk's HSE06 band edges through the electrostatic potential in that middle, with spin–orbit coupling in the valence edge. It and the interface energy are means of the cell's two interfaces. The interface energy is against the bulk semiconductor and the strained contact, whose strain energy is the learned potential's, at the chemical potentials given, which are in the middle of any range that is left free, and against the pure element for any added atoms. That with no reservoir has each cell at the potentials that favour it least, of those that the two crystals allow. A relaxation has settled once its forces are under 0.12 eV/Å and the next step promises under 0.03 eV, or once they are under 0.35 eV/Å and two steps have gained under 0.03 eV.", "check_against_measurements": {"summary": "This method failed its comparison with measurements on such contacts. Against published electron barriers of 13 contacts on GaN and AlN, it was 1.16 eV off (root mean square), though studies of n-type and p-type layers differ by more than that among themselves. Within one study, the difference between two contacts was 1.00 eV off, which is worse than the 0.42 eV of predicting none. AlGaN₂, BN, most compounds and interface energies are unchecked. That comparison came before the search was made to favour stoichiometric faces, and a rerun of most of its cases was still worse than predicting none. The calculated gaps of GaN and AlN are 3.15 and 5.61 eV, against a measured 3.43 (Liu et al., MRS Proceedings) and 6.02 (Physical Review B 82, 075208, 2010). So these values are this method's, and aren't known to be a real contact's.", "properties": {}}, "notes": ["with one cell, the barrier is that of the arrangement found, and another search could give a different one", "every interface is clean and at 0 K; the search lets the outer 3 to 4 Å of each crystal mix, which for a reactive metal can take up most or all of the contact, as that may be only 11 Å thick", "the search is short and can miss the lowest arrangement, and the barriers have no image lowering or band bending", "the k-mesh is shifted to leave out the zone's centre, so states at a band's very edge aren't sampled; a negative barrier means that the Fermi level lies in the band, and its size is rough", "VASP supplied the band edges' small steps from the k-mesh to the true extrema, and the spin–orbit shift", "in choosing the cells, any more or less N than a stoichiometric face has was priced at whichever end of the semiconductor's range of chemical potentials favours it least"], "electron_barrier_eV": 2.45, "hole_barrier_eV": 3.16, "hse06_band_gap_eV": 5.61, "interface_energy_J_per_m2": 2.39, "interface_energy_with_no_reservoir_J_per_m2": 2.91, "values_are": "means over the cells", "cells_without_a_result": 0, "barrier_standard_error_eV": 0.27, "barrier_standard_error_is": "from the 0.27 eV by which such a contact's cells usually scatter", "chemical_potentials_against_the_elements_eV": {"Al": -1.63, "N": -1.63, "W": -0.5, "B": -0.25}, "cells": [{"contact_face": "(0001)", "contact_strains_percent": [3.2, -4.6], "area_angstrom2": 30.9, "formula": "Al36B56N36W24", "electron_barrier_eV": 2.45, "hole_barrier_eV": 3.16, "interface_energy_J_per_m2": 2.39, "rough_electron_barriers_at_the_semiconductors_upper_and_lower_faces_from_the_field_in_its_middle_eV": [2.37, 2.54], "k_mesh": [6, 6, 1], "largest_force_eV_per_angstrom": 0.081, "relaxation_settled": true, "thickest_mixed_layer_angstrom": 0.0, "contact_atoms": 80, "contact_atoms_over_3.6_angstrom_from_the_semiconductors": 64, "structure_from_the_learned_potential": {"lattice_angstrom": [[3.106, 4.974, 0.0], [-3.106, 4.974, 0.0], [-0.017, 0.423, 47.45]], "species": ["B", "B", "B", "B", "W", "W", "W", "W", "B", "B", "B", "B", "B", "B", "B", "B", "N", "N", "Al", "Al", "Al", "Al", "N", "N", "N", "N", "Al", "Al", "N", "N", "Al", "Al", "Al", "N", "Al", "N", "Al", "N", "Al", "N", "Al", "N", "Al", "N", "Al", "N", "Al", "N", "Al", "N", "Al", "N", "Al", "N", "Al", "N", "Al", "N", "Al", "N", "Al", "N", "Al", "N", "Al", "N", "Al", "N", "Al", "N", "Al", "N", "Al", "Al", "N", "N", "Al", "Al", "N", "N", "N", "N", "Al", "Al", "Al", "Al", "N", "N", "B", "B", "B", "B", "B", "B", "B", "B", "W", "W", "W", "W", "B", "B", "B", "B", "B", "B", "B", "B", "W", "W", "W", "W", "B", "B", "B", "B", "B", "B", "B", "B", "W", "W", "W", "W", "B", "B", "B", "B", "B", "B", "B", "B", "W", "W", "W", "W", "B", "B", "B", "B", "B", "B", "B", "B", "W", "W", "W", "W", "B", "B", "B", "B"], "cartesian_positions_angstrom": [[1.555, 3.578, -16.38], [-1.551, 3.578, -16.38], [0.003, 1.109, -16.349], [0.003, 6.082, -16.349], [0.002, 9.34, -14.822], [0.002, 4.366, -14.822], [1.556, 6.887, -14.759], [-1.55, 6.887, -14.759], [-1.55, 3.574, -13.365], [1.556, 3.574, -13.365], [-1.548, 5.213, -13.212], [1.558, 5.213, -13.212], [0.005, 6.001, -13.179], [0.005, 1.028, -13.179], [0.003, 2.769, -12.802], [0.003, 7.743, -12.802], [-0.001, 3.098, -11.277], [-0.0, 8.071, -11.277], [-0.002, 9.978, -11.205], [-0.002, 5.005, -11.205], [1.552, 7.454, -10.332], [-1.553, 7.454, -10.332], [1.551, 5.565, -10.298], [-1.555, 5.565, -10.297], [-1.554, 3.079, -8.554], [1.552, 3.079, -8.554], [-1.554, 4.979, -8.491], [1.552, 4.979, -8.492], [-0.001, 0.597, -7.617], [-0.001, 5.57, -7.617], [-0.0, 2.492, -7.626], [-0.001, 7.466, -7.625], [0.0, 4.986, -5.815], [-0.0, 3.088, -5.842], [0.0, 0.013, -5.815], [-0.0, 8.062, -5.842], [-1.553, 2.501, -4.931], [1.553, 5.576, -4.931], [1.553, 2.501, -4.931], [-1.553, 5.576, -4.931], [1.553, 4.988, -3.138], [1.553, 3.089, -3.138], [-1.553, 4.988, -3.138], [-1.553, 3.089, -3.138], [0.0, 2.501, -2.242], [0.0, 0.602, -2.242], [0.0, 7.475, -2.242], [0.0, 5.576, -2.242], [0.0, 0.014, -0.448], [0.0, 8.062, -0.448], [0.0, 4.988, -0.448], [0.0, 3.089, -0.448], [1.553, 2.501, 0.448], [-1.553, 5.576, 0.448], [-1.553, 2.501, 0.448], [1.553, 5.576, 0.448], [-1.553, 4.988, 2.242], [-1.553, 3.089, 2.242], [1.553, 4.988, 2.242], [1.553, 3.089, 2.242], [0.0, 7.475, 3.138], [0.0, 5.576, 3.138], [0.0, 2.501, 3.138], [0.0, 0.602, 3.138], [0.0, 4.988, 4.931], [0.0, 3.089, 4.931], [0.0, 0.014, 4.931], [0.0, 8.062, 4.931], [-1.553, 2.5, 5.812], [1.553, 5.575, 5.844], [1.553, 2.5, 5.812], [-1.553, 5.575, 5.844], [1.554, 4.983, 7.631], [-1.552, 4.983, 7.631], [1.554, 3.086, 7.613], [-1.552, 3.086, 7.613], [0.002, 7.464, 8.472], [0.002, 2.49, 8.472], [0.001, 0.595, 8.562], [0.001, 5.568, 8.562], [0.003, 8.062, 10.276], [0.003, 3.089, 10.275], [0.002, 9.945, 10.356], [0.002, 4.971, 10.356], [-1.551, 7.472, 11.131], [1.555, 7.472, 11.131], [-1.551, 5.583, 11.258], [1.554, 5.583, 11.258], [-1.552, 5.616, 12.839], [1.554, 5.616, 12.839], [0.003, 3.184, 13.246], [0.003, 8.157, 13.246], [1.556, 7.38, 13.269], [-1.55, 7.38, 13.269], [0.002, 9.802, 13.366], [0.002, 4.828, 13.366], [0.001, 1.505, 14.802], [0.001, 6.479, 14.802], [-1.551, 4.037, 14.846], [1.555, 4.037, 14.846], [1.553, 7.286, 16.38], [-1.553, 7.286, 16.38], [-0.0, 9.786, 16.41], [-0.0, 4.813, 16.41], [-0.0, 1.522, 17.038], [-1.554, 4.007, 17.056], [1.552, 4.007, 17.056], [-0.0, 6.496, 17.038], [-0.0, 9.783, 18.62], [1.553, 7.293, 18.615], [-1.553, 7.293, 18.615], [-0.0, 4.81, 18.62], [-0.001, 1.477, 20.23], [-1.554, 3.962, 20.231], [1.552, 3.962, 20.231], [-0.001, 6.45, 20.23], [1.552, 5.641, 20.23], [-0.0, 8.127, 20.229], [-0.0, 3.153, 20.229], [-1.554, 5.641, 20.23], [-0.006, 9.782, 21.847], [1.547, 7.295, 21.847], [-1.558, 7.295, 21.847], [-0.006, 4.809, 21.847], [-0.006, 1.522, 23.414], [-1.559, 4.009, 23.414], [1.547, 4.009, 23.414], [-0.006, 6.496, 23.414], [-0.007, 9.78, 24.068], [1.546, 7.294, 24.068], [-1.56, 7.294, 24.068], [-0.007, 4.807, 24.068], [-0.007, 1.525, 25.635], [-1.56, 4.011, 25.635], [1.546, 4.011, 25.635], [-0.007, 6.498, 25.635], [1.545, 5.665, 27.254], [-0.008, 8.151, 27.252], [-0.008, 3.177, 27.252], [-1.561, 5.665, 27.254], [-0.008, 9.83, 27.253], [1.545, 7.342, 27.252], [-1.561, 7.342, 27.252], [-0.008, 4.856, 27.253], [-0.012, 1.527, 28.868], [-1.565, 4.009, 28.862], [1.541, 4.009, 28.862], [-0.012, 6.501, 28.868], [-0.014, 9.78, 30.426], [1.539, 7.294, 30.449], [-1.567, 7.294, 30.449], [-0.014, 4.806, 30.426]]}, "structure_relaxed_in_r2scan": {"lattice_angstrom": [[3.106, 4.974, 0.0], [-3.106, 4.974, 0.0], [-0.005, 0.481, 47.482]], "species": ["B", "B", "B", "B", "W", "W", "W", "W", "B", "B", "B", "B", "B", "B", "B", "B", "N", "N", "Al", "Al", "Al", "Al", "N", "N", "N", "N", "Al", "Al", "N", "N", "Al", "Al", "Al", "N", "Al", "N", "Al", "N", "Al", "N", "Al", "N", "Al", "N", "Al", "N", "Al", "N", "Al", "N", "Al", "N", "Al", "N", "Al", "N", "Al", "N", "Al", "N", "Al", "N", "Al", "N", "Al", "N", "Al", "N", "Al", "N", "Al", "N", "Al", "Al", "N", "N", "Al", "Al", "N", "N", "N", "N", "Al", "Al", "Al", "Al", "N", "N", "B", "B", "B", "B", "B", "B", "B", "B", "W", "W", "W", "W", "B", "B", "B", "B", "B", "B", "B", "B", "W", "W", "W", "W", "B", "B", "B", "B", "B", "B", "B", "B", "W", "W", "W", "W", "B", "B", "B", "B", "B", "B", "B", "B", "W", "W", "W", "W", "B", "B", "B", "B", "B", "B", "B", "B", "W", "W", "W", "W", "B", "B", "B", "B"], "cartesian_positions_angstrom": [[1.554, 3.525, -16.392], [-1.552, 3.525, -16.392], [0.001, 1.048, -16.366], [0.001, 6.021, -16.366], [0.001, 9.266, -14.814], [0.001, 4.293, -14.814], [1.554, 6.836, -14.784], [-1.552, 6.836, -14.784], [-1.552, 3.527, -13.376], [1.554, 3.527, -13.376], [-1.552, 5.171, -13.221], [1.554, 5.171, -13.221], [0.001, 5.982, -13.199], [0.001, 1.009, -13.199], [0.001, 2.734, -12.791], [0.001, 7.707, -12.791], [0.001, 3.11, -11.251], [0.001, 8.084, -11.251], [0.0, 10.01, -11.233], [0.0, 5.037, -11.233], [1.554, 7.478, -10.341], [-1.552, 7.478, -10.341], [1.554, 5.596, -10.28], [-1.552, 5.596, -10.28], [-1.553, 3.099, -8.54], [1.553, 3.099, -8.54], [-1.553, 4.998, -8.511], [1.553, 4.998, -8.511], [0.0, 0.609, -7.611], [0.0, 5.582, -7.611], [0.0, 2.507, -7.634], [0.0, 7.48, -7.634], [-0.0, 4.99, -5.828], [-0.0, 3.091, -5.832], [-0.0, 0.016, -5.828], [-0.0, 8.064, -5.832], [-1.553, 2.501, -4.931], [1.553, 5.576, -4.931], [1.553, 2.501, -4.931], [-1.553, 5.576, -4.931], [1.553, 4.988, -3.138], [1.553, 3.089, -3.138], [-1.553, 4.988, -3.138], [-1.553, 3.089, -3.138], [0.0, 2.501, -2.242], [0.0, 0.602, -2.242], [0.0, 7.475, -2.242], [0.0, 5.576, -2.242], [0.0, 0.014, -0.448], [0.0, 8.062, -0.448], [0.0, 4.988, -0.448], [0.0, 3.089, -0.448], [1.553, 2.501, 0.448], [-1.553, 5.576, 0.448], [-1.553, 2.501, 0.448], [1.553, 5.576, 0.448], [-1.553, 4.988, 2.242], [-1.553, 3.089, 2.242], [1.553, 4.988, 2.242], [1.553, 3.089, 2.242], [0.0, 7.475, 3.138], [0.0, 5.576, 3.138], [0.0, 2.501, 3.138], [0.0, 0.602, 3.138], [0.0, 4.988, 4.931], [0.0, 3.089, 4.931], [0.0, 0.014, 4.931], [0.0, 8.062, 4.931], [-1.553, 2.499, 5.823], [1.553, 5.574, 5.833], [1.553, 2.499, 5.823], [-1.553, 5.574, 5.833], [1.552, 4.983, 7.635], [-1.553, 4.983, 7.635], [1.552, 3.084, 7.608], [-1.553, 3.084, 7.608], [-0.0, 7.467, 8.497], [-0.0, 2.493, 8.497], [-0.0, 0.596, 8.542], [-0.0, 5.57, 8.542], [-0.001, 8.068, 10.269], [-0.001, 3.094, 10.269], [-0.001, 9.947, 10.356], [-0.001, 4.974, 10.356], [-1.554, 7.49, 11.172], [1.552, 7.49, 11.172], [-1.554, 5.583, 11.223], [1.552, 5.583, 11.223], [-1.555, 5.626, 12.819], [1.551, 5.626, 12.819], [-0.002, 3.19, 13.242], [-0.002, 8.163, 13.242], [1.551, 7.366, 13.285], [-1.555, 7.366, 13.285], [-0.002, 9.812, 13.365], [-0.002, 4.838, 13.365], [-0.002, 1.511, 14.815], [-0.002, 6.484, 14.815], [-1.555, 4.064, 14.836], [1.551, 4.064, 14.836], [1.55, 7.307, 16.395], [-1.556, 7.307, 16.395], [-0.003, 9.801, 16.416], [-0.003, 4.828, 16.416], [-0.003, 1.543, 17.014], [-1.556, 4.018, 17.032], [1.55, 4.018, 17.032], [-0.003, 6.517, 17.014], [-0.003, 9.793, 18.626], [1.55, 7.304, 18.626], [-1.556, 7.304, 18.626], [-0.003, 4.82, 18.626], [-0.003, 1.484, 20.234], [-1.556, 3.969, 20.234], [1.55, 3.969, 20.234], [-0.003, 6.457, 20.234], [1.55, 5.643, 20.232], [-0.003, 8.129, 20.233], [-0.003, 3.156, 20.233], [-1.556, 5.643, 20.232], [-0.004, 9.786, 21.86], [1.549, 7.301, 21.861], [-1.557, 7.301, 21.861], [-0.004, 4.812, 21.86], [-0.004, 1.54, 23.436], [-1.557, 4.025, 23.432], [1.549, 4.025, 23.432], [-0.004, 6.513, 23.436], [-0.004, 9.783, 24.075], [1.549, 7.295, 24.071], [-1.557, 7.295, 24.071], [-0.004, 4.81, 24.075], [-0.004, 1.533, 25.646], [-1.557, 4.024, 25.647], [1.549, 4.024, 25.647], [-0.004, 6.507, 25.646], [1.549, 5.679, 27.275], [-0.004, 8.165, 27.274], [-0.004, 3.192, 27.274], [-1.557, 5.679, 27.275], [-0.004, 9.84, 27.272], [1.549, 7.352, 27.272], [-1.557, 7.352, 27.272], [-0.004, 4.867, 27.272], [-0.004, 1.532, 28.882], [-1.557, 4.017, 28.882], [1.548, 4.017, 28.882], [-0.004, 6.505, 28.882], [-0.004, 9.789, 30.473], [1.548, 7.291, 30.496], [-1.557, 7.291, 30.496], [-0.004, 4.815, 30.473]]}}], "notes_on_the_results": {"notes": ["the search could add or remove atoms at the chemical potentials given, as if from a reservoir, and the interface energy includes what that gained; had the two crystals been their only source, with pure elements left over, the same cells would give 2.91 J/m², or less if those elements reacted in turn"]}, "run_times": ["structure search with the learned potential PET-MAD (152 atoms): 846 s on 16 vCPUs (AMD EPYC).", "r²SCAN relaxation in our DFT code (152 atoms): 232 s on 16 vCPUs (AMD EPYC).", "r²SCAN single point in our DFT code (152 atoms): 1,175 s on 16 vCPUs (Intel Xeon)."]}